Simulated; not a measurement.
{"formula": "CsTiVBr6", "space_group": "C2", "property": "magnetic ground state among collinear orders", "method": {"name": "r²SCAN+U+rVV10 (U = 1.4 eV on Ti and 1 eV on V)", "program": "dft", "known_error": "On oxides and halides with a U in our tests, it told rightly whether a magnet has a net moment or is an antiferromagnet in 158 of 184, missed measured ordered moments by 0.3 μB on average, and gave an order to 10 of 11 that really have none. Its competing phases and elements may have used any of our builds. Put on one zero, their energies agreed within 0.13 meV per atom in nine of ten, but about one magnetic run in fifty ended in another state."}, "notes": ["The moments are spins alone, and a site's is that within a sphere whose radius is about 0.4 of its atom's shortest bond.", "The crystal's structure is within 0.1 Å of space group P312.", "In our tests on five chlorides and bromides, the gap in r²SCAN with a U was up to 1.5 eV too narrow.", "With a U, an order of the d orbitals can distort a crystal far more than it really does."], "caution": "Some of these results are doubtful; see the notes after them.", "structure": {"cell": {"a": 6.737, "b": 11.644, "c": 8.167, "beta": 90.16}, "sites": [["Cs", "2a", 0, 0, 0], ["Ti", "2b", 0, 0.333, 0.5], ["V", "2b", 0, 0.668, 0.5], ["Br", "4c", 0.1389, 0.4981, 0.6816], ["Br", "4c", 0.1773, 0.1825, 0.6816], ["Br", "4c", 0.1854, 0.8189, 0.6853]], "relaxed_in": "r²SCAN+U+rVV10 (U = 1.4 eV on Ti and 1 eV on V)", "starting_structure": "a calculated one from the Alexandria database"}, "values": {"magnetic_order": "antiferromagnetic", "kind_of_order_is_decided_in_this_method": true, "net_moment_μB_per_formula_unit": 0.0, "site_moments_μB": {"Ti": [0.9, -0.9], "V": [2.57, -2.57]}, "list_of_orders": [{"order": "the ground state's order (spins opposed in none of the Ti–V pairs at 3.88 Å, all at 3.91 Å and all of the Ti–Ti pairs at 8.16 Å)", "energy_meV_per_magnetic_atom": -0.5}, {"order": "spins opposed in none of the Ti–V pairs at 3.88 Å, all at 3.91 Å and none of the Ti–Ti pairs at 8.16 Å", "energy_meV_per_magnetic_atom": -0.5}, {"order": "parallel spins", "energy_meV_per_magnetic_atom": 0}, {"order": "spins opposed in all of the Ti–V pairs at 3.88 Å, all at 3.91 Å and all of the Ti–Ti pairs at 8.16 Å", "energy_meV_per_magnetic_atom": 6.4}]}, "ground_state": {"method": "r²SCAN+U+rVV10", "program": "dft", "energy_above_hull_meV_per_atom": 57}, "notes_on_the_results": {"notes": ["By their coarse meshes of k-points, the list's energies can be several meV off.", "The crystal's relaxation began in space group P312 with 9 atoms in the primitive cell, and didn't keep that symmetry.", "Spins are parallel out to 3.88 Å, and opposed in all of the Ti–V pairs at 3.90 Å.", "This is the lowest state found from 14 collinear starts. The list's distances and energies, per Ti or V atom, are from rougher runs with fewer k-points, on the structure relaxed from parallel spins. With the two compared states relaxed and with the full k-points, this state lies 0.5 meV per Ti or V atom below parallel spins. The list leaves out further states, from 0.0 up.", "The electrons with a U may settle in several states, and this is the lowest that a search found in this cell. The orbitals with a U have less symmetry than the starting structure, and the atoms were free to follow."]}}